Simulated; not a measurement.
{"formula": "ErCoO3", "space_group": "Pnma", "property": "band gap under pressure", "method": {"name": "r²SCAN+U (U = 2.3 eV on Co), from cells of slightly less and more volume with the shape and atoms relaxed, at 0 K", "program": "our DFT code", "known_error": "In our tests of r²SCAN on nine mostly stiff crystals without moments, the gap's dE/d ln V was on average 1.0 eV from the measured one and its dE/dP 7 meV per GPa, though a soft crystal's error per GPa can be many times that; none of those tests used our PAW files with 4f in the core."}, "notes": ["With 4f held in the core, the band edges are those of the other electrons, and the real crystal may have a 4f level between them.", "The remaining notes are on the crystal's structure and ground state.", "Er is calculated as trivalent, with its 4f electrons held in the core, so their moment and levels are left out. Its PAW file is pslibrary's, regenerated with an added f projector that was set by agreement with VASP.", "In a compound of low-spin Fe, Co or Ni without moments, the gap in r²SCAN+U can be too wide as well as too narrow."], "caution": "Some of these results are doubtful; see the notes after them.", "values": {"gap_slope_with_pressure_meV_per_GPa": 5.5, "gap_slope_with_log_volume_eV": -1.25, "least_direct_gap_slope_with_log_volume_eV": -0.69, "hydrostatic_bulk_modulus_GPa": 229}, "structure": {"cell": {"a": 5.401, "b": 7.308, "c": 5.083}, "sites": [["Er", "4c", 0.0734, 0.25, 0.5205], ["Co", "4a", 0, 0, 0], ["O", "4c", 0.4703, 0.25, 0.3968], ["O", "8d", 0.1981, 0.5515, 0.3081]], "relaxed_in": "r²SCAN+U (U = 2.3 eV on Co)", "starting_structure": "a measured one from the Crystallography Open Database"}, "ground_state": {"method": "r²SCAN+U", "program": "our DFT code", "energy_above_hull_meV_per_atom": 0, "band_gap_eV": 1.95, "magnetic_order_without_4f_moments": "none"}, "notes_on_the_results": {"notes": ["With 2% less and more volume (steps of 0.02 in ln V), and the shape and atoms relaxed, the pressure changes by +4.78 and −4.38 GPa, which is a bulk modulus of 229 GPa. Each 1% of volume changes a by 0.31%, b by 0.33% and c by 0.37%.", "The r²SCAN+U gap changes by +25 meV when squeezed and by −25 meV when stretched, so dE/d ln V is −1.25 eV and dE/dP is 5.5 meV per GPa.", "The least direct gap changes by +12 meV when squeezed and by −15 meV when stretched, so its dE/d ln V is −0.69 eV and its dE/dP is 3.0 meV per GPa.", "A slope of under 1 eV in the volume is within the method's error, so even its sign is unsure.", "The remaining notes are on the crystal's structure and ground state.", "Learned potentials relaxed some other structures of this formula and put them higher, and DFT didn't calculate them, so one may still be lower."]}, "run_times": {"this_property": ["Our DFT code, r²SCAN+U relaxation in a fixed cell, 6 runs (20 atoms, 200 k-points): from 14 s (2 steps) to 25 s (4 steps) on 16 vCPUs (AMD EPYC), summing to 1.9 min.", "Our DFT code, r²SCAN+U single point with band energies, 3 runs (20 atoms, 200 k-points, bands at 44 k-points): 13 to 19 s each on 16 vCPUs (AMD EPYC), summing to 46 s.", "Together these used 43 vCPU-minutes."]}}